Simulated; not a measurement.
{"formula": "SrCuSi", "space_group": "P-6m2", "property": "electric field gradients and quadrupole couplings", "method": {"name": "r²SCAN", "program": "dft", "known_error": "In our tests on 74 crystals, 83 quadrupole couplings of various elements lay typically 10% from the measured ones, and within 25% four times in five, though small ones can be far off."}, "notes": ["The gradients are for atoms at rest. Vzz is the tensor's principal value of largest size. A coupling is the size of eQVzz/h, for the isotope's tabulated quadrupole moment Q (Stone, IAEA, INDC(NDS)-0833, 2021)."], "caution": "Some of these results are doubtful; see the notes after them.", "values": {"sites": {"Sr": {"Vzz_1e21_V_per_m2": -4.95, "asymmetry": 0.0, "isotope": "87Sr", "quadrupole_coupling_size_MHz": 36.5, "highest_NQR_line_MHz": 6.08}, "Cu": {"Vzz_1e21_V_per_m2": 3.41, "asymmetry": 0.0, "Vzz_axis": "along c", "isotope": "63Cu", "quadrupole_coupling_size_MHz": 18.2, "highest_NQR_line_MHz": 9.08}, "Si": {"Vzz_1e21_V_per_m2": -0.93, "asymmetry": 0.0}}}, "structure": {"cell": {"a": 4.082, "c": 4.694}, "sites": [["Sr", "1a", 0, 0, 0], ["Cu", "1d", "1/3", "2/3", 0.5], ["Si", "1f", "2/3", "1/3", 0.5]], "relaxed_in": "r²SCAN", "starting_structure": "a calculated one from the Alexandria database"}, "ground_state": {"method": "r²SCAN", "program": "dft", "energy_above_hull_meV_per_atom": 36, "magnetic_order": "none"}, "notes_on_the_results": {"notes": ["By Löwdin's projections, Cu's d orbitals hold 9.69 electrons, and dxy + dx²−y² − (dxz + dyz)/2 − dz² is −0.09, with z along the axis of Vzz. These counts move charge from anions to cations, so they compare only between sites with like neighbours, and to about 0.03 electron. A positive imbalance makes Vzz more positive, but uneven p orbitals, which aren't counted, often outweigh it.", "At Sr and Si, a coarser mesh of k-points may change the gradient by up to a quarter, or by 0.04 × 10²¹ V/m² where it is small."]}, "run_times": {"this_property": ["r²SCAN single point with electric field gradients (3 atoms, 17,496 k-points): 13 s on 16 vCPUs (AMD EPYC).", "r²SCAN single point with electric field gradients (3 atoms, 7,200 k-points): 30 s on 4 vCPUs (AMD EPYC).", "r²SCAN single point (3 atoms, 3,584 k-points): 25 s on 4 vCPUs (AMD EPYC).", "Together these used 7.1 vCPU-minutes."]}}